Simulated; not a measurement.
{"formula": "RbGaSnF6", "space_group": "P3", "property": "band gap", "method": {"name": "HSE06, without phonons or spin–orbit coupling, but for the values that name the coupling", "program": "dft"}, "notes": ["HSE06's band edges were sought on its k-mesh, at points where the ground state's bands lie at or near their edges, and where its own levels pointed to a narrower gap. So a place that symmetry doesn't fix is usually taken from those bands, and is only rough.", "The change that spin–orbit coupling makes to the gap is from HSE06 made self-consistent with it.", "Coordinates of k are in the reciprocal axes of the conventional cell."], "structure": {"cell": {"a": 5.667, "c": 5.285}, "sites": [["Rb", "1a", 0, 0, 0], ["Ga", "1b", "1/3", "2/3", 0.4012], ["Sn", "1c", "2/3", "1/3", 0.483], ["F", "3d", 0.0031, 0.4784, 0.1981], ["F", "3d", 0.1351, 0.7878, 0.5843]], "relaxed_in": "r²SCAN", "starting_structure": "a calculated one from the Alexandria database"}, "values": {"band_gap_eV": 5.84, "gap_type": "indirect", "valence_top_at": "near k = (0.35, 0.31, 0.47)", "conduction_bottom_at": "M", "least_direct_gap_eV": 6.02, "least_direct_gap_at": "M", "band_gap_with_spin_orbit_eV": 5.79, "least_direct_gap_with_spin_orbit_eV": 5.97}, "ground_state": {"method": "r²SCAN", "program": "dft", "energy_above_hull_meV_per_atom": 33, "band_gap_eV": 5.04, "band_gap_with_spin_orbit_eV": 5.0, "magnetic_order": "none"}, "notes_on_the_results": {"on_the_method": {"known_error": "In our tests on ten ionic halides to which it gave 4 to 6 eV, HSE06 was 1.1 to 2.6 eV narrower than the measured band gap."}}, "run_times": {"this_property": ["HSE06 single point with band energies, 2 runs (9 atoms): 9 s (36 k-points, bands at 2 k-points) and 15 s (4×4×4 k-mesh, bands at 1 k-point) on 16 vCPUs.", "HSE06+SOC single point with band energies (9 atoms, 36 k-points, bands at 2 k-points): 3.5 min on 16 vCPUs (Intel Xeon).", "Together these used 63 vCPU-minutes."]}}